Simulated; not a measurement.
{"formula": "Sr2(O2)F2", "space_group": "C2/m", "property": "band gap", "method": {"name": "HSE06, without phonons or spin–orbit coupling, but for the values that name the coupling", "program": "dft"}, "notes": ["HSE06's band edges were sought on its k-mesh, at points where the ground state's bands lie at or near their edges, and where its own levels pointed to a narrower gap. So a place that symmetry doesn't fix is usually taken from those bands, and is only rough.", "Coordinates of k are in the reciprocal axes of the conventional cell."], "values": {"band_gap_eV": 5.04, "gap_type": "indirect", "valence_top_at": "zone-boundary point k = (1, 0, 0)", "conduction_bottom_at": "near k = (0, 0.51, 0)", "least_direct_gap_eV": 5.34, "least_direct_gap_at": "near k = (0, 0.53, 0)", "band_gap_with_spin_orbit_eV": 5.04}, "structure": {"cell": {"a": 6.43, "b": 4.43, "c": 6.546, "beta": 93.71}, "sites": [["Sr", "4i", 0.1983, 0, 0.7594], ["O", "4g", 0, 0.3318, 0], ["F", "4i", 0.1845, 0, 0.3753]], "relaxed_in": "r²SCAN", "starting_structure": "a calculated one from the Open Quantum Materials Database"}, "ground_state": {"method": "r²SCAN", "program": "dft", "energy_above_hull_meV_per_atom": 22, "band_gap_eV": 3.5, "magnetic_order": "none"}, "notes_on_the_results": {"notes": ["Spin–orbit coupling doesn't change the gap in r²SCAN on this structure, and so is taken not to change HSE06's."], "on_the_method": {"known_error": "In our tests on crystals other than halides to which it gave 4 to 6 eV, HSE06 missed 14 measured band gaps by 0.4 eV on average, nearly always too narrow, and 28 edges of absorption by as much, either way."}}, "run_times": {"this_property": ["HSE06 single point with band energies (6 atoms, 63 k-points, bands at 7 k-points): 7 s on 16 vCPUs (AMD EPYC).", "r²SCAN+SOC single point with band energies (6 atoms, 100 k-points, with a search for the band edges over many further k-points): 6 s on 16 vCPUs (AMD EPYC).", "Together these used 3.5 vCPU-minutes.", "Of these, the runs added for a study of the band edges with spin–orbit coupling (methods run: r²SCAN+SOC) used 96 vCPU-seconds.", "A calculation may also rest on runs that weren't added for it."]}}